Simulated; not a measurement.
{"formula": "Nb6Co7", "space_group": "R-3m", "property": "magnetic ground state among collinear orders", "method": {"name": "r²SCAN", "program": "dft", "known_error": "On metals of V to Ni other than oxides and halides in our tests, it told rightly whether a magnet has a net moment or is an antiferromagnet in 82 of 96, made strong magnets' net moments 14% too large on average, and gave moments to 13 of 22 that have no magnetic order."}, "notes": ["The moments are spins alone, and a site's is that within a sphere whose radius is about 0.4 of its atom's shortest bond.", "A label such as Nb2 counts that element's sites, in the structure's order.", "r²SCAN puts the magnetic metals Cr, Fe and Co too low in energy beside many of their compounds, so one that has been made can seem unstable, most of all where that element is among its competing phases.", "r²SCAN can give a metal moments that are too large, or that the real one lacks, and can choose the wrong order."], "caution": "Some of these results are doubtful; see the notes after them.", "structure": {"cell": {"a": 4.857, "c": 26.46}, "sites": [["Nb", "6c", 0, 0, 0.1685], ["Nb", "6c", 0, 0, 0.3478], ["Nb", "6c", 0, 0, 0.451], ["Co", "3a", 0, 0, 0], ["Co", "18h", 0.1681, 0.8319, 0.925]], "relaxed_in": "r²SCAN", "starting_structure": "a calculated one from the Materials Project"}, "values": {"magnetic_order": "antiferromagnetic", "kind_of_order_is_decided_in_this_method": false, "net_moment_μB_per_formula_unit": 0.0, "site_moments_μB": {"Nb2": [0.27, -0.27], "Co1": [1.9, -1.9], "Co2": [1.47, -1.47]}, "list_of_orders": [{"order": "the ground state's order (spins opposed in none of the Co2–Co2 pairs at 2.41 Å, all at 4.84 Å and none at 4.87 Å)", "energy_meV_per_magnetic_atom": -2.8}, {"order": "parallel spins", "energy_meV_per_magnetic_atom": 0}, {"order": "spins opposed in 1/3 of the Co2–Co2 pairs at 2.41 Å, 1/3 at 4.84 Å and 1/9 at 4.87 Å", "energy_meV_per_magnetic_atom": 25}, {"order": "spins opposed in 1/3 of the Co2–Co2 pairs at 2.41 Å, 2/3 at 4.84 Å and 2/9 at 4.87 Å", "energy_meV_per_magnetic_atom": 43}]}, "ground_state": {"method": "r²SCAN", "program": "dft", "energy_above_hull_meV_per_atom": 37}, "notes_on_the_results": {"notes": ["By their coarse meshes of k-points, the list's energies can be several meV off.", "The magnetic order is undecided, since the lowest states are too close to rank with confidence. One of them has a net moment of 10.3 μB per formula unit, and the values are for another. Spins are parallel out to 4.21 Å, and opposed in 1/9 of the Co2–Co2 pairs at 4.86 Å and in none of the Co1–Co1 pairs at 4.86 Å. The spins form (001) layers 2.0 to 4.9 Å apart, three up and three down.", "This is the lowest state found from 22 collinear starts. The list's distances and energies, per Co, are from rougher runs with fewer k-points, on the structure relaxed from parallel spins. With the two compared states relaxed and with the full k-points, this state lies 3.8 meV per Co below parallel spins. The list leaves out further states, from +44 up."]}}